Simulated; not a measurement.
{"formula": "LaPtO3", "space_group": "P2_1/m", "property": "magnetic ground state among collinear orders", "method": {"name": "r²SCAN", "program": "dft", "known_error": "On oxides and halides that come out as metals without a U in our tests, it told rightly whether a magnet has a net moment or is an antiferromagnet in 25 of 44, and gave moments to 32 of 38 that have no magnetic order. Its competing phases and elements may have used any of our builds. Put on one zero, their energies agreed within 0.13 meV per atom in nine of ten, but about one magnetic run in fifty ended in another state."}, "notes": ["The moments are spins alone, and a site's is that within a sphere whose radius is about 0.4 of its atom's shortest bond.", "A label such as O1 counts that element's sites, in the structure's order.", "The values with spin–orbit coupling rest on a further run, with no atom moved and the spins started along c. All the others leave it out.", "Without a U, r²SCAN can turn an insulating oxide or halide with moments into a metal.", "The magnetic orders were compared without spin–orbit coupling, which is strong on Pt, and can change which is lowest.", "r²SCAN can give a metal moments that are too large, or that the real one lacks, and can choose the wrong order."], "caution": "Some of these results are doubtful; see the notes after them.", "values": {"magnetic_order": "ferromagnetic", "kind_of_order_is_decided_in_this_method": false, "net_moment_μB_per_formula_unit": 1.0, "magnetisation_T": 0.16, "site_moments_μB": {"Pt": 0.38, "O1": 0.16, "O2": 0.15}, "spin_polarisation_at_fermi_level_percent": -85, "with_spin_orbit": {"sizes_of_spin_moments_μB": {"Pt": 0.32, "O": 0.13}, "net_spin_moment_μB_per_formula_unit": 0.82}, "without_it_on_the_same_k_points": {"sizes_of_spin_moments_μB": {"Pt": 0.38, "O": 0.15}, "net_spin_moment_μB_per_formula_unit": 1.0}, "list_of_orders": [{"order": "parallel spins", "energy_meV_per_magnetic_atom": 0}, {"order": "spins opposed in none of the Pt–Pt pairs at 3.49 Å, all at 3.82 Å and all at 5.45 Å", "energy_meV_per_magnetic_atom": 2.3}, {"order": "spins opposed in none of the Pt–Pt pairs at 3.49 Å, none at 3.82 Å and all at 5.45 Å", "energy_meV_per_magnetic_atom": 2.3}, {"order": "spins opposed in none of the Pt–Pt pairs at 3.49 Å, all at 3.82 Å and none at 5.45 Å", "energy_meV_per_magnetic_atom": 5.4}, {"order": "spins opposed in all of the Pt–Pt pairs at 3.49 Å, all at 3.82 Å and all at 5.45 Å", "energy_meV_per_magnetic_atom": 19.4}]}, "structure": {"cell": {"a": 3.819, "b": 6.976, "c": 5.455, "beta": 92.09}, "sites": [["La", "2e", 0.2745, 0.25, 0.5201], ["Pt", "2a", 0, 0, 0], ["O", "2e", 0.8556, 0.25, 0.144], ["O", "4f", 0.2329, 0.5572, 0.3169]], "relaxed_in": "r²SCAN", "starting_structure": "a calculated one from the Alexandria database"}, "ground_state": {"method": "r²SCAN", "program": "dft", "energy_above_hull_meV_per_atom": 102}, "notes_on_the_results": {"notes": ["By their coarse meshes of k-points, the list's energies can be several meV off.", "The polarisation is averaged over about 0.1 eV, and is negative since it favours the minority spin.", "Another structure of this formula, one from Alexandria in space group Pbcm, lies 48 meV per atom below the crystal.", "The magnetic order is undecided, since the lowest states are too close to rank with confidence. One of them has opposed spins and no net moment, and the values are for another.", "This is the lowest state found from 13 collinear starts. The list's distances and energies, per Pt, are from rougher runs with fewer k-points, on the structure relaxed from parallel spins. With the full k-points, and relaxed only where that promised a gain, the best other state lies 1.3 meV per Pt higher. The list leaves out further states, from +5.6 up.", "The majority spin has a gap of 2.37 eV, with the Fermi level within 0.05 eV of its lower edge.", "Spin–orbit coupling takes the ground state's density of states at the Fermi level from 0.23 to 0.37 per eV per atom."]}}